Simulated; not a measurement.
{"formula": "CaMnIrGe2", "space_group": "I-4m2", "property": "surface energy and work function", "of": {"face": "(1 0 3)", "terminations": ["Ir, with Ge at 0.28 Å beneath it as cut", "Mn, with Ge at 0.27 Å beneath it as cut"]}, "method": {"name": "r²SCAN on a slab", "program": "dft", "known_error": "In our r²SCAN tests on four faces of Fe and Ni, work functions were 0.25 to 1.0 eV too low, and Fe's mean surface energy matched measurement; other magnets' are untested."}, "notes": ["The slab was started in the crystal's magnetic order, and no other was tried at the face.", "The surface stress is rough: in our test on one face of a metal, it went from 0.8 to 1.9 N/m with the mesh and the thickness.", "The moments are sizes, for each element's outermost atoms, however deep those lie. Each is within a sphere whose radius is about 0.4 of its atom's shortest bond, so a change in that bond at the face changes the value by that alone.", "The slab's two sides differ, so its energy and stress are their means, and any pair of numbers is in the order of the terminations.", "The slab is bare and stoichiometric. A learned potential (PET-OMat) chose its cut and starting positions, from which r²SCAN relaxed it, with its middle held. A reconstruction may have been missed, and no other thickness was tried.", "The values leave out spin–orbit coupling.", "The remaining notes are on the crystal's structure and ground state.", "A non-collinear magnetic order, of which none was calculated, may be lower.", "r²SCAN can give a metal moments that are too large, or that the real one lacks, and can choose the wrong order."], "caution": "The crystal's structure or ground state is in some doubt; see the notes after the results.", "structure": {"cell": {"a": 4.05, "c": 10.919}, "sites": [["Ca", "2a", 0, 0, 0], ["Mn", "2c", 0, 0.5, 0.25], ["Ir", "2d", 0, 0.5, 0.75], ["Ge", "4e", 0, 0, 0.3821]], "relaxed_in": "r²SCAN", "starting_structure": "a calculated one from the Alexandria database", "slab": {"atoms": 20, "thickness_A": 10.8, "surface_cell": {"a": 4.05, "b": 8.41, "gamma": 103.9}}}, "values": {"mean_surface_energy_J_per_m2": 1.11, "work_function_eV": [4.46, 3.63], "mean_tensile_surface_stress_averaged_over_directions_N_per_m": 0.0, "outer_atoms_move_out_from_slab_middle_A": [{"Ir": -0.5}, {"Mn": -0.23}], "moment_within_spheres_of_topmost_atoms_μB": [{"Mn": 3.46}, {"Mn": 3.78}], "their_moment_within_spheres_in_the_crystal_μB": [{"Mn": 3.44}, {"Mn": 3.44}]}, "ground_state": {"method": "r²SCAN", "program": "dft", "energy_above_hull_meV_per_atom": 3, "magnetic_order": "antiferromagnetic"}, "notes_on_the_results": {"notes": ["The cut breaks 12.1 Ca–Ge (3.14 Å), 9.1 Ca–Ir (3.38 to 3.41 Å), 9.1 Ca–Mn (3.39 to 3.41 Å), 6.0 Mn–Ir (2.87 Å), 3.0 Ge–Ge (2.58 Å), 3.0 Ir–Ge (2.49 Å) and 3.0 Mn–Ge (2.50 Å) bonds per nm², for the two new faces together.", "Another cut of this face gives 1.15 J/m², as the mean of its two sides.", "The remaining notes are on the crystal's structure and ground state.", "In its magnetic order, a distortion shifts atoms by up to 0.02 Å, which is averaged out in the structure that is given."]}, "run_times": {"this_property": ["The learned potential PET-OMat, first guess at the structure, which DFT may not use (10 atoms): 7 s on 4 vCPUs (AMD EPYC).", "The learned potential PET-OMat, screening and relaxations of candidate slabs, 4 runs: from 45 s (at most 96 atoms, 1 face) to 1.7 min (at most 96 atoms, 12 faces) on 16 vCPUs, summing to 4.8 min.", "r²SCAN relaxation in a fixed cell, 6 runs (spin-polarised, cell with vacuum): from 57 s (20 atoms, 45 k-points, 4 steps) to 9.4 min (40 atoms, 30 k-points, 5 steps) on 16 vCPUs, summing to 23 min.", "r²SCAN single point, 12 runs (spin-polarised): from 94 s (10 atoms, 1,176 k-points) to 6.4 min (20 atoms, 567 k-points) on 16 vCPUs, summing to 39 min.", "Together these used 18 vCPU-hours.", "These runs were for 6 cuts of its faces together."]}}